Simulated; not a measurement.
{"formula": "K2HfCl8", "space_group": "C2/m", "property": "relaxed structure and formation energy", "method": {"name": "r²SCAN+rVV10", "program": "dft"}, "notes": ["The values with spin–orbit coupling rest on a further run, with no atom moved. All the others leave it out.", "The hull is built from a list of measured and predicted phases of these elements, in the same method. Most of those were relaxed by a learned potential and then loosely by DFT, which in a few left the potential's cell as it was.", "In our tests the cohesive energies of 22 transition metals missed by 0.4 eV per atom on average, and a compound carries its elements' errors in proportion.", "A label such as Cl1 counts that element's sites, in the structure's order.", "The formation energy is relative to bcc K, hcp Hf and Cl₂ molecules.", "Our list of phases has no other structure of this formula, so none was compared.", "The gap of a halide in r²SCAN+rVV10 is typically 25 to 35% too narrow, by our tests."], "structure": {"cell": {"a": 11.686, "b": 8.768, "c": 7.58, "beta": 116.94}, "sites": [["K", "4i", 0.2627, 0, 0.6288], ["Hf", "2a", 0, 0, 0], ["Cl", "4i", 0.2037, 0, 0.9808], ["Cl", "4i", 0.4186, 0, 0.3667], ["Cl", "8j", 0.0837, 0.1956, 0.2598]], "relaxed_in": "r²SCAN+rVV10", "before_relaxation": {"source": "a calculated one from the Alexandria database", "space_group": "C2/m", "cell": {"a": 12.804, "b": 8.956, "c": 7.612, "beta": 120.01}, "sites": [["K", "4i", 0.2657, 0, 0.6518], ["Hf", "2a", 0, 0, 0], ["Cl", "4i", 0.1881, 0, 0.9847], ["Cl", "4i", 0.417, 0, 0.3702], ["Cl", "8j", 0.0848, 0.1936, 0.2655]]}}, "values": {"formation_energy_eV_per_atom": -1.883, "energy_above_hull_meV_per_atom": 56, "cohesive_energy_eV_per_atom": 3.61, "band_gap_eV": 3.25, "gap_is_direct": true, "least_direct_gap_eV": 3.25, "density_g_per_cm3": 2.59, "volume_Å3_per_atom": 31.47, "magnetic_order": "none", "formation_energy_with_spin_orbit_eV_per_atom": -1.882, "band_gap_with_spin_orbit_eV": 3.24, "least_direct_gap_with_spin_orbit_eV": 3.24, "dimensions_of_bonding": 3, "is_polar": false, "nearest_neighbours_Å": {"Cl–Cl": 2.05, "Hf–Cl": 2.45, "K–Cl": 3.04}, "neighbours": {"K": "6 Cl at 3.04 to 3.25 Å [1 more Cl at 3.71 Å]", "Hf": "6 Cl (2 at 2.45 and 4 at 2.46 Å) [HfCl₆ octahedron]", "Cl1": "1 Hf at 2.45 Å and 1 K at 3.04 Å", "Cl2": "1 Cl at 2.05 Å and 1 K at 3.25 Å", "Cl3": "1 Hf at 2.46 Å and 2 K at 3.11 and 3.14 Å"}, "lowest_mixture_of_other_formulas": [{"formula": "K2HfCl6", "space_group": "P2_1/c", "share_of_atoms": 0.818, "formation_energy_eV_per_atom": -2.324, "structure_is_from": "Alexandria"}, {"formula": "Cl2", "space_group": "Cmce", "share_of_atoms": 0.182, "formation_energy_eV_per_atom": -0.207, "structure_is_from": "the Materials Project"}], "energy_above_that_mixture_meV_per_atom": 56}, "notes_on_the_results": {"notes": ["DFT reaches this structure both by itself and after a learned potential has taken the relaxation's first steps. No distortion of lower symmetry was looked for, except any that an order of spins or orbitals brings, so the crystal may be unstable against one.", "No moments survive from a start with parallel spins.", "The band gap is direct, at the zone-boundary point k = (0, 0, 0.5). Here k is in the reciprocal axes of the conventional cell."], "on_the_method": {"known_error": "On compounds with a large volume per atom in our tests, it missed measured formation enthalpies by 0.06 eV per atom and volumes by 1.7% on average. Its competing phases and elements may have used any of our builds. Put on one zero, their energies agreed within 0.13 meV per atom in nine of ten, but about one magnetic run in fifty ended in another state."}}, "run_times": {"relaxation_and_ground_state": ["The learned potential PET-MAD, first guess at the structure, which DFT may not use (11 atoms): 11 s on 4 vCPUs (Intel Xeon).", "r²SCAN+rVV10 single point, 3 runs (11 atoms): from 10 s (24 k-points) to 16 s (24 k-points, spin-polarised) on 4 vCPUs (AMD EPYC), summing to 39 s.", "r²SCAN+rVV10 single point (11 atoms, 5×5×5 k-mesh): 7 s on 16 vCPUs (AMD EPYC).", "r²SCAN+rVV10 relaxation, 3 runs (11 atoms): from 6 s (24 k-points, 2 steps) to 13 s (3×3×3 k-mesh, 8 steps) on 16 vCPUs, summing to 28 s.", "r²SCAN+rVV10 single point with band energies (11 atoms, 36 k-points, bands at 64 k-points): 7 s on 16 vCPUs (AMD EPYC).", "r²SCAN+rVV10 single point with band energies (11 atoms, 36 k-points, bands at 20 k-points): 12 s on 4 vCPUs (AMD EPYC).", "r²SCAN+rVV10+SOC single point with band energies (11 atoms, 24 k-points, bands at 10 k-points): 5 s on 16 vCPUs (AMD EPYC).", "Together these used 17 vCPU-minutes."]}}